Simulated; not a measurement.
{"formula": "La3Ga3Si", "space_group": "Imm2", "property": "plasma frequency and Fermi velocity", "method": {"name": "r²SCAN", "program": "The DFT code and BoltzTraP2 26.3.1", "known_error": "In our tests on 28 metals, its plasma frequencies missed the measured ones by 13% in the median and were mostly too high, most of all in the magnets Fe and FeSn, at 1.7 and 2.6 times the measured."}, "notes": ["BoltzTraP2 interpolated the bands from 214 irreducible k-points. The sums over the Fermi surface are at 300 K, without spin–orbit coupling. The plasma frequency is Drude's, unscreened. All electrons are taken to have one mean free path λ, which isn't calculated. Correlations that make electrons heavier are left out.", "These are the figures of the magnetic order that is given, and can change much with that order."], "caution": "The crystal's structure or ground state is in some doubt; see the notes after the results.", "structure": {"cell": {"a": 4.197, "b": 4.519, "c": 19.041}, "sites": [["La", "2a", 0, 0, 0], ["La", "2a", 0, 0, 0.3694], ["La", "2b", 0, 0.5, 0.6813], ["Ga", "2a", 0, 0, 0.5462], ["Ga", "2a", 0, 0, 0.8207], ["Ga", "2b", 0, 0.5, 0.248], ["Si", "2b", 0, 0.5, 0.1199]], "relaxed_in": "r²SCAN", "starting_structure": "a calculated one from the Alexandria database"}, "values": {"plasma_frequency_eV": 2.58, "rms_fermi_velocity_1e5_m_per_s": 3.23, "resistivity_times_mean_free_path_1e-16_ohm_m2": 25.4, "lowest_plasma_frequency_eV": 1.74, "highest_plasma_frequency_eV": 3.5, "resistivity_times_mean_free_path_along_best_axis_1e-16_ohm_m2": 14.0, "resistivity_times_mean_free_path_along_worst_axis_1e-16_ohm_m2": 57.3, "spin_polarisation_of_current_percent": 39}, "ground_state": {"method": "r²SCAN", "program": "dft", "energy_above_hull_meV_per_atom": 25, "magnetic_order": "ferromagnetic", "kind_of_order_is_decided_in_this_method": false}, "notes_on_the_results": {"notes": ["The plasma frequency is 3.50 eV along a, 2.18 along b and 1.74 along c, with a root mean square of 2.58.", "The resistivity times λ is 14.0 × 10⁻¹⁶ Ω m² along a, 34.1 along b and 57.3 along c, with a harmonic mean of 25.4.", "The mean plasma frequency is 2.16 eV for the majority spin and 1.42 eV for the minority spin, which add in squares. In these sums the two spins have 0.42 and 0.21 states per eV and atom, with root-mean-square velocities of 3.29 and 3.10 × 10⁵ m/s. With one relaxation time, the current's spin polarisation is 39%, in favour of the majority spin.", "The remaining notes are on the crystal's structure and ground state.", "The magnetic order is undecided, since a rougher run with opposed spins, which are slight within the atomic spheres, ended near or below parallel spins and wasn't followed up. DFT often gives a metal weak moments that the real one lacks, so this one's may not be real."]}, "run_times": {"this_property": ["r²SCAN single point with band energies, 3 runs (7 atoms, 512 k-points, spin-polarised): from 40 s (bands at 82 k-points) to 68 s (bands at 320 k-points) on 16 vCPUs (AMD EPYC), summing to 2.7 min.", "BoltzTraP2, band interpolation and Boltzmann transport, 2 runs (7 atoms, 9 bands): 3 s (82 irreducible k-points) and 3 s (214 irreducible k-points) on 4 vCPUs (Intel Xeon).", "Together these used 43 vCPU-minutes."]}}